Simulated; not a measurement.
{"formula": "YSnF7", "space_group": "P2_1/c", "property": "point defect", "of": {"defect": "Sn vacancy"}, "method": {"name": "r²SCAN supercell at one k-point, searched from several starting structures in PBEsol, corrected for its size, and set against HSE06's band edges", "program": "VASP 6.6.1, with our DFT code for the band edges and the permittivity, and pydefect 0.10.1 for the correction"}, "notes": ["Charges from +2 to −4 were calculated, in a supercell of 72 atoms whose images lie 10.5 Å apart. There, at one mean-value k-point, away from Γ, VASP relaxed 63 defect structures with PBEsol, and then, with r²SCAN, the best at each charge that the defect held. A relaxation stops, often at its first step in the second functional, once it is predicted to gain under 4 meV more in the first or 8 meV in the second, and that gain is counted. One that runs out of steps may have up to 50 meV left. The size correction (after Kumagai and Oba) uses a static permittivity of 5.8 to 6.6 by axis.", "The remaining notes are on the crystal's structure and ground state.", "The gap of a halide in r²SCAN is typically 25 to 35% too narrow, by our tests."], "caution": "Some of these results are doubtful; see the notes after them.", "values": {"stable_charges": null, "transition_levels": null, "formation_energy_with_fermi_level_at_valence_band_top_eV": null, "formation_energy_with_fermi_level_in_mid_gap_eV": null}, "structure": {"cell": {"a": 8.868, "b": 5.563, "c": 11.966, "beta": 117.62}, "sites": [["Y", "4e", 0.1866, 0.2416, 0.2654], ["Sn", "4e", 0.2719, 0.7433, 0.0431], ["F", "4e", 0.0226, 0.7415, 0.9462], ["F", "4e", 0.0327, 0.5864, 0.7332], ["F", "4e", 0.2558, 0.5448, 0.1741], ["F", "4e", 0.2723, 0.0252, 0.1426], ["F", "4e", 0.2782, 0.055, 0.4553], ["F", "4e", 0.2908, 0.5492, 0.4171], ["F", "4e", 0.479, 0.2268, 0.3605]], "relaxed_in": "r²SCAN", "starting_structure": "a calculated one from the Materials Project"}, "ground_state": {"method": "r²SCAN", "program": "our DFT code", "energy_above_hull_meV_per_atom": 0, "magnetic_order": "none"}, "notes_on_the_results": {"notes": ["The band edges are HSE06's, by our DFT code, 7.7 eV apart. Aligned by the mean electrostatic potential, HSE06's valence-band top lies 1.08 eV below r²SCAN's, and its conduction-band bottom 0.35 eV above r²SCAN's, whose gap is 6.24 eV with the supercell's settings. These values leave out spin–orbit coupling, which hardly changes the ground state's gap. Unless it is said below, a deep level stays put while those edges move, so its depth changes by that edge's shift.", "The defect's levels aren't settled, since at a charge of 0, −1, −2 and −3 a run didn't finish or didn't settle.", "The study goes on without counting those runs of the defect, so none of the numbers below is settled. That leaves no calculated state at a charge of 0 and −2, though one there may be stable. It may lie far lower, so any formation energy below may be far too high, and any charge beyond those that were calculated is a guess. As the Fermi level rises through the gap, the defect's charge goes from +2 to +1, then −1, then −3, then −4. (+2/+1) lies 0.37 eV above the valence-band top and 7.30 eV below the conduction-band bottom. (+1/−1) isn't settled: at a charge of 0, a state that holds its hole may be missing. Whatever that state's energy, the charges +1 and −1 cross 2.22 eV above the valence-band top and 5.45 eV below the conduction-band bottom, so the acceptor level is at least that deep. The charge of +1 may not be stable at all, since the state at a charge of 0 may lie lower. (−1/−3) isn't settled: at a charge of −2, a state that holds its hole may be missing. Whatever that state's energy, the charges −1 and −3 cross 3.96 eV above the valence-band top and 3.70 eV below the conduction-band bottom. The charge of −1 may not be stable at all, since the state at a charge of −2 may lie lower. (−3/−4) lies 4.46 eV above the valence-band top and 3.20 eV below the conduction-band bottom.", "At a charge of −4, one F atom nearby moves 2.1 Å away from the site, and then has 1 Sn at 2.10 Å, 1 Y at 2.25 Å and 2 F at 2.34 to 2.50 Å. At a charge of −3, with one unpaired electron and 98% of the atoms' spin on two F, one F atom nearby moves 2.1 Å away from the site, and then has 1 Sn at 2.12 Å, 1 Y at 2.26 Å and 3 F at 2.35 to 2.58 Å. At a charge of −1, with one unpaired electron and 95% of the atoms' spin on two F, one F atom nearby moves 2.4 Å, into the empty site, and then has 2 F at 1.69 Å, while one other F atom moves 2.1 Å away from the site. At a charge of +1, with one unpaired electron and 72% of the atoms' spin on one F, one F atom nearby moves 2.2 Å, into the empty site, and then has 1 F at 1.55 Å, while 2 other F atoms move 1.5 to 1.7 Å, and 4 atoms have between them formed 2 F–F bonds of 1.43 to 1.55 Å. At a charge of +2, one F atom nearby moves 1.9 Å, into the empty site, and then has 3 F at 1.66 to 1.79 Å, while 3 other F atoms move 1.1 to 1.4 Å, and 4 atoms have between them formed 2 F–F bonds of 1.44 to 1.66 Å.", "Formation energy, not settled: 6.04 eV with the Fermi level in mid-gap (5.07 eV at the valence-band top and −8.40 eV at the conduction-band bottom), under the conditions of growth that favour the defect most, with a chemical potential, counted from the element at 0 K, of −9.35 eV for Sn, in equilibrium with F₂ gas at 1000 K and 1 bar and solid YF₃ from the Materials Project. Under the conditions that favour it least, it costs 8.47 eV more. Where the energy is below zero, the defect would form until it had moved the Fermi level.", "At a charge of −4 the defect can capture a hole from the valence-band top, which frees 4.46 eV. Its luminescence isn't settled, since the run at a charge of −3 with the atoms held didn't finish.", "At a charge of +2, 0, −1, −2 and −3 at least one starting structure didn't settle, or rearranged the whole cell, and is left out. At a charge of −2 or above, the vacancy's holes can bond the anions around it in many ways. So further starting structures brought those anions together, or moved one towards the empty site. The most promising new structures, if any, were also relaxed in r²SCAN, and count where it finds them clearly lower. A still lower one isn't ruled out.", "At a charge of +2 it has in effect become F on Sn's site beside a vacancy of F. No barrier to that change was calculated, so a plain vacancy may persist, with other levels. Only the nearest neighbours are listed, so longer bonds may be left out."], "on_the_method": {"known_error": "This sort of defect wasn't checked systematically, but donors' levels deeper than 0.1 eV were 0.4 eV from measured ones on average, and anion vacancies' 0.6 eV; formation energies were 0.5 eV off for Schottky and Frenkel pairs, nearly all in halides, and a like calculation of neutral oxygen vacancies was 0.8 eV off."}}, "run_times": {"this_property": ["Our DFT code, r²SCAN single point (36 atoms, 24 k-points): 19 s on 4 vCPUs (Intel Xeon).", "Our DFT code, HSE06 single point (36 atoms, 12 k-points): 1.7 min on 16 vCPUs (Intel Xeon).", "Our DFT code, r²SCAN single point with band energies (36 atoms, 48 k-points, bands at 4 k-points): 18 s on 16 vCPUs (Intel Xeon).", "Our DFT code, r²SCAN DFPT Γ-point phonons, permittivity and Born charges with their ground state (36 atoms, 24 k-points, further k-points of its own for the field's response): 2.0 min on 16 vCPUs (AMD EPYC).", "pydefect, finite-size charge corrections, 43 runs: 1 to 3 s each on 4 vCPUs, summing to 1.8 min.", "Its runs, timed or not, include those on the perfect crystal, and any on an element, but not those behind its hull of competing phases."]}}